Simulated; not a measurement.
{"formula": "Zn2NF", "space_group": "Pna2_1", "property": "relaxed structure and formation energy", "method": {"name": "r²SCAN", "program": "dft", "known_error": "On compounds other than oxides and halides in our tests, it missed measured formation enthalpies by 0.06 eV per atom and volumes by 1.6% on average. Its competing phases and elements may have used one too. Put on one zero, their energies agreed within 0.13 meV per atom in nine of ten, but about one magnetic run in fifty ended in another state."}, "notes": ["A learned potential took the relaxation's first steps, and DFT finished it. No distortion of lower symmetry was looked for, except any that an order of spins or orbitals brings, so the crystal may be unstable against one.", "The hull is built from a list of measured and predicted phases of these elements, in the same method. Most of those were relaxed by a learned potential and then loosely by DFT, which in a few left the potential's cell as it was.", "A label such as Zn1 counts that element's sites, in the structure's order.", "The formation energy is relative to hcp Zn, N₂ molecules and F₂ molecules.", "The gap in r²SCAN is typically 20 to 30% too narrow, by our tests."], "structure": {"cell": {"a": 5.866, "b": 7.356, "c": 6.004}, "sites": [["Zn", "4a", 0.0285, 0.0037, 0], ["Zn", "4a", 0.0877, 0.6522, 0.2461], ["N", "4a", 0.0846, 0.1242, 0.7369], ["F", "4a", 0.0782, 0.5373, 0.5702]], "relaxed_in": "r²SCAN", "before_relaxation": {"source": "a guess, made by putting other elements into another crystal's structure, and relaxing or resizing it with learned potentials", "space_group": "Pna2_1", "cell": {"a": 5.878, "b": 7.296, "c": 6.066}, "sites": [["Zn", "4a", 0.0219, 0.0029, 0], ["Zn", "4a", 0.0908, 0.6503, 0.2472], ["N", "4a", 0.0802, 0.1232, 0.7403], ["F", "4a", 0.067, 0.5337, 0.5603]]}}, "values": {"formation_energy_eV_per_atom": -1.007, "energy_above_hull_meV_per_atom": 8, "cohesive_energy_eV_per_atom": 3.16, "band_gap_eV": 2.03, "gap_is_direct": true, "least_direct_gap_eV": 2.03, "density_g_per_cm3": 4.2, "volume_Å3_per_atom": 16.19, "magnetic_order": "none", "dimensions_of_bonding": 3, "is_polar": true, "nearest_neighbours_Å": {"Zn–N": 1.83, "Zn–F": 2.0}, "neighbours": {"Zn1": "2 N at 1.83 and 1.84 Å (168° apart) and 1 F at 2.36 Å [ZnN₂F, flat, with angles of 86, 106 and 168°]", "Zn2": "2 N at 1.93 Å and 2 F at 2.00 and 2.12 Å [ZnN₂F₂, with angles of 91 to 128°]", "N": "4 Zn (1 at 1.83, 1 at 1.84 and 2 at 1.93 Å)", "F": "3 Zn (1 at 2.00, 1 at 2.12 and 1 at 2.36 Å)"}, "shortest_distances_of_other_pairs_Å": {"Zn–Zn": 2.93}, "lowest_mixture_of_other_formulas": [{"formula": "Zn3NF3", "space_group": "P-3m1", "share_of_atoms": 0.583, "formation_energy_eV_per_atom": -1.705, "structure_is_from": "our own calculations"}, {"formula": "Zn3N2", "space_group": "Ia-3", "share_of_atoms": 0.417, "formation_energy_eV_per_atom": -0.029, "structure_is_from": "the Materials Project"}], "energy_above_that_mixture_meV_per_atom": 0}, "measured": ["Measured on Zn2NF (phase not stated): band gap 2.8 eV."], "notes_on_the_results": {"notes": ["Through its 2 N and 1 F, Zn1 shares an edge with 1 Zn, and corners with 6 Zn (Zn–N/F–Zn 106 to 120°). Through its 2 N and 2 F, Zn2 shares an edge with 1 Zn, and corners with 8 Zn (Zn–N/F–Zn 106 to 141°).", "The crystal lies 8 meV per atom above another structure of this formula, one from our own calculations in space group Pbam. That structure has a formation energy of −1.015 eV per atom and 12.9 Å³ per atom, and is listed with 16 atoms in its primitive cell. On its own mesh of k-points, that structure's gap is 1.4 eV in r²SCAN.", "The relaxed crystal is itself among the listed phases, one built by analogy with a form of Zn₂NI.", "No moments survive from a start with parallel spins.", "The band gap is direct, at Γ."]}, "run_times": {"relaxation_and_ground_state": ["The learned potential PET-MAD, first guess at the structure, which DFT may not use (16 atoms): 16 s on 4 vCPUs (AMD EPYC).", "r²SCAN single point, 2 runs (16 atoms): 21 s (36 k-points, spin-polarised) and 27 s (150 k-points) on 4 vCPUs (AMD EPYC).", "r²SCAN relaxation (16 atoms, 36 k-points, 6 steps): 20 s on 4 vCPUs (AMD EPYC).", "r²SCAN single point with band energies (16 atoms, 36 k-points, bands at 72 k-points): 13 s on 16 vCPUs (AMD EPYC).", "r²SCAN single point with band energies (16 atoms, 36 k-points, bands at 4 k-points): 13 s on 4 vCPUs (AMD EPYC).", "Together these used 9.9 vCPU-minutes."]}}